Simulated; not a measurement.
{"formula": "AgBiPtTe3", "space_group": "Pnma", "property": "plasma frequency and Fermi velocity", "method": {"name": "r²SCAN+rVV10", "program": "The DFT code and BoltzTraP2 26.3.1", "known_error": "In our tests on 28 metals, its plasma frequencies missed the measured ones by 13% in the median and were mostly too high, most of all in the magnets Fe and FeSn, at 1.7 and 2.6 times the measured."}, "notes": ["BoltzTraP2 interpolated the bands from 1040 irreducible k-points. The sums over the Fermi surface are at 300 K, without spin–orbit coupling. The plasma frequency is Drude's, unscreened. All electrons are taken to have one mean free path λ, which isn't calculated. Correlations that make electrons heavier are left out.", "The remaining notes are on the crystal's structure and ground state.", "r²SCAN+rVV10 puts Cu's and Ag's filled d levels too high, so such a compound's gap is typically 0.6 to 1.1 eV too narrow, and can close."], "values": {"plasma_frequency_eV": 1.72, "rms_fermi_velocity_1e5_m_per_s": 4.38, "resistivity_times_mean_free_path_1e-16_ohm_m2": 80.1, "lowest_plasma_frequency_eV": 1.24, "highest_plasma_frequency_eV": 2.09, "resistivity_times_mean_free_path_along_best_axis_1e-16_ohm_m2": 56.7, "resistivity_times_mean_free_path_along_worst_axis_1e-16_ohm_m2": 122}, "structure": {"cell": {"a": 14.6, "b": 8.438, "c": 5.303}, "sites": [["Ag", "4c", 0.2336, 0.25, 0.4868], ["Bi", "4c", 0.4184, 0.25, 0.171], ["Pt", "4a", 0, 0, 0], ["Te", "4c", 0.0601, 0.25, 0.7491], ["Te", "8d", 0.1563, 0.5194, 0.2479]], "relaxed_in": "r²SCAN+rVV10", "starting_structure": "a calculated one from the Open Quantum Materials Database"}, "ground_state": {"method": "r²SCAN+rVV10", "program": "dft", "energy_above_hull_meV_per_atom": 65, "magnetic_order": "none"}, "notes_on_the_results": {"notes": ["The plasma frequency is 2.09 eV along b, 1.72 along a and 1.24 along c, with a root mean square of 1.72. On their own k-mesh, these sums have 0.16 states per eV and atom at the Fermi level.", "The resistivity times λ is 56.7 × 10⁻¹⁶ Ω m² along b, 86.1 along a and 122 along c, with a harmonic mean of 80.1.", "The remaining notes are on the crystal's structure and ground state.", "The crystal's relaxation began in space group P2_12_12_1 with 24 atoms in the primitive cell, and ended within 0.03 Å of the higher symmetry of space group Pnma.", "Spin–orbit coupling takes the ground state's density of states at the Fermi level from 0.18 to 0.22 per eV per atom."]}, "run_times": {"this_property": ["r²SCAN+rVV10 single point with band energies, 10 runs (24 atoms, 72 k-points): from 36 s (bands at 36 k-points) to 11 min (bands at 320 k-points) on 16 vCPUs, summing to 54 min.", "BoltzTraP2, band interpolation and Boltzmann transport, 5 runs (24 atoms): from 2 s (6 bands, 36 irreducible k-points) to 7 s (6 bands, 1,040 irreducible k-points) on 4 vCPUs (AMD EPYC), summing to 16 s.", "Together these used 14 vCPU-hours."]}}